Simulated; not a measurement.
{"formula": "SrVO3", "space_group": "Pm-3m", "property": "a calculation that gave no result", "of": {"calculation": "the phonons' Boltzmann equation", "settings": {"functional": "r2SCAN+U", "temperature": 300, "grain": 100}}, "method": {"name": "the phonons' Boltzmann equation, for the crystal as relaxed in r²SCAN+U (U = 1 eV on V)", "program": "dft"}, "notes": ["The remaining notes are on the crystal's structure and ground state.", "A real form can lie above another if it is made at high pressure or temperature. DFT can also misrank two forms, as r²SCAN puts rutile above anatase, and hcp Co above bcc.", "r²SCAN+U can choose the wrong magnetic order, or give one to a crystal that really has none.", "A U can give moments to a compound with one d electron that really has none, as it does the metal SrVO₃, and VO₂, whose ions really pair."], "caution": "Some of these results are doubtful; see the notes after them.", "structure": {"cell": {"a": 3.844}, "sites": [["Sr", "1a", 0, 0, 0], ["V", "1b", 0.5, 0.5, 0.5], ["O", "3c", 0, 0.5, 0.5]], "relaxed_in": "r²SCAN+U (U = 1 eV on V)", "starting_structure": "a measured one from the Crystallography Open Database"}, "ground_state": {"method": "r²SCAN+U", "program": "dft", "energy_above_hull_meV_per_atom": 12, "magnetic_order": "ferromagnetic"}, "notes_on_the_results": {"notes": ["The conductivity isn't settled, since the fitted force constants miss the harmonic forces by 11.3%, where the limit is 5%. That is a failure of the fit, which in a magnet or a metal can come of the electrons changing their state as the atoms move.", "The remaining notes are on the crystal's structure and ground state.", "The crystal lies 12 meV per atom above another structure of this formula, one built by analogy with a form of CaVO₃, in space group Cmmm.", "The V ions lie on a symmetry axis and, by a rough count from the net moment, may have their d level partly filled, and no run started from a Jahn–Teller distortion that alternates from ion to ion. So r²SCAN+U could have missed a gap that needs such a distortion, or an order of the orbitals or charges.", "The crystal comes out as a metal with its U, which suits insulators: a U favours moments, and an order of charges or orbitals that would open a gap can be missed."]}, "run_times": {"this_calculation": ["Drawing of randomly displaced supercells: 1 s on 4 vCPUs (Intel Xeon).", "r²SCAN+U single point, 77 runs (spin-polarised): from 42 s (25 atoms, 60 k-points) to 22 min (30 atoms, 63 k-points) on 16 vCPUs, summing to 6.2 h.", "r²SCAN+U single point (30 atoms, 144 k-points, spin-polarised): 5.4 min on 32 vCPUs (AMD EPYC).", "r²SCAN+U single point, with its SCF unconverged (30 atoms, 144 k-points, spin-polarised): 18 min on 16 vCPUs (Intel Xeon).", "phono3py, harmonic phonons, after a fit of force constants to given forces (5 atoms, 2,197 q-points): 4 s on 16 vCPUs (Intel Xeon).", "Together these used 106 vCPU-hours."]}}